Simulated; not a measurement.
{"formula": "C9H10ClNO2", "space_group": "P-1", "property": "Bader charges", "method": {"name": "r²SCAN+rVV10, with Bader's analysis of the density", "program": "our DFT code", "known_error": "In our tests on over 100 crystals, our DFT code's and VASP's mean charges of an element differed by 0.01 e in the median, and by about 0.3 e at most, in perchlorates, where our DFT code's match a calculation with all the electrons."}, "notes": ["Sites are numbered by element in the order of the structure's list, and are given only where an element's atoms differ by 0.05 e or more.", "A Bader charge is not an oxidation state: in a salt it's usually smaller, and in an alloy it also counts how the atoms share the space.", "Our own script averages the atoms' charges, and gives any maximum of the density on a bond between two like atoms of a non-metal or metalloid to those atoms.", "The remaining notes are on the crystal's structure and ground state.", "In a crystal of molecules, the gap in r²SCAN+rVV10 was typically 35 to 45% narrower than by G₀W₀ in our tests."], "values": {"mean_charges_e": {"C": 0.17, "H": 0.3, "O": -1.24, "N": -1.35, "Cl": -0.76}, "charges_of_unlike_sites_e": {"C1": 0.52, "C2": 0.03, "C3": -0.03, "C4": 0.45, "C5": 0.01, "C6": 0.64, "C7": -0.02, "C8": -0.01, "C9": -0.03, "H1": 0.17, "H2": 0.11, "H3": 0.52, "H4": 0.12, "H5": 0.66, "H6": 0.61, "H7": 0.08, "H8": 0.09, "H9": 0.09, "H10": 0.61}, "mean_basin_volumes_Å3": {"C": 9.8, "H": 4.5, "O": 18.5, "N": 13.2, "Cl": 33.1}}, "structure": {"cell": {"a": 7.085, "b": 8.17, "c": 8.444, "alpha": 78.08, "beta": 85.39, "gamma": 66.03}, "sites": [["C", "2i", 0.1402, 0.1866, 0.2067], ["C", "2i", 0.1624, 0.0079, 0.2124], ["C", "2i", 0.2215, 0.8838, 0.3552], ["C", "2i", 0.2299, 0.1205, 0.4835], ["C", "2i", 0.2576, 0.9361, 0.4949], ["C", "2i", 0.264, 0.1825, 0.6187], ["C", "2i", 0.3196, 0.814, 0.6435], ["C", "2i", 0.3208, 0.0585, 0.7637], ["C", "2i", 0.3488, 0.8763, 0.7749], ["H", "2i", 0.0953, 0.2913, 0.0984], ["H", "2i", 0.1325, 0.9689, 0.1052], ["H", "2i", 0.1635, 0.3685, 0.3238], ["H", "2i", 0.2391, 0.7443, 0.361], ["H", "2i", 0.2875, 0.3777, 0.6971], ["H", "2i", 0.309, 0.4635, 0.9371], ["H", "2i", 0.3428, 0.673, 0.6524], ["H", "2i", 0.3467, 0.105, 0.8678], ["H", "2i", 0.3956, 0.7834, 0.8901], ["H", "2i", 0.523, 0.4009, 0.8508], ["O", "2i", 0.2426, 0.3557, 0.5967], ["O", "2i", 0.3879, 0.3934, 0.8547], ["N", "2i", 0.1729, 0.2368, 0.338], ["Cl", "2i", 0.1758, 0.5969, 0.1319]], "relaxed_in": "r²SCAN+rVV10", "starting_structure": "a measured one from the Crystallography Open Database"}, "ground_state": {"method": "r²SCAN+rVV10", "program": "our DFT code", "energy_above_hull_meV_per_atom": 170, "magnetic_order": "none"}, "run_times": {"this_property": ["Our DFT code, r²SCAN+rVV10 single point with Bader charges (46 atoms, 96 k-points): 30 s on 16 vCPUs (AMD EPYC)."]}}